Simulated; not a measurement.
{"material": "amorphous SiO₂/largely crystalline HfO₂ with an oxide layer of 75% Sr and 25% Te", "family": "dipole layers between amorphous silica and largely crystalline hafnia", "design": {"dopant": "Te", "codopant": "Sr", "share": 75}, "added_cations_1e14_per_cm2": {"Sr": 5.44, "Te": 1.81}, "method": "Learned potentials made this structure. NEP89 quenched the two films, and PET-MAD relaxed them, and then, with every mass set to 25 u, melted the middle of the stack at 5000 K, held it at 3200 K for 4.5 ps, cooled it to 1400 K in 9 ps and then to 100 K, and relaxed it. r²SCAN at 500 eV (PAW, Γ point, dipole correction) then relaxed it for up to 12 steps, towards 0.12 eV/Å. Atoms tagged 0 stayed where the potentials put them, and those tagged 2 moved as one body. The undoped stacks' and crystalline oxides' values were calculated beforehand in the DFT code, with the same PAW files. A threshold shift is the vacuum step of a blank, which is the same stack with a layer of HfO₂, less this stack's.", "check_against_measurements": "This method missed its check: for six elements, differences between mean shifts were 0.32 V off, where 0.25 was allowed and predicting no change gives 0.44. That supports a large change's direction, and not its size. The other quantities are unchecked. Measured with Sr alone, in other stacks: the most negative of five caps of unknown dose (Kirsch et al., Applied Physics Letters, 2008), whose shifts were 0.25 to 0.6 V in size (Sivasubramani et al., VLSI Symposium 2007). No measured shift was compared for Te.", "limits": "There is no silicon channel, gate metal or fixed charge, and the layer was put at the interface by hand. The potentials have no explicit long-range electrostatics. PET-MAD's energies favour large dipoles more than r²SCAN's do, so it probably exaggerates differences between layers. The slab's free faces can set its gap. The melt's height is fixed by an assumed volume for each oxide, which the added thickness mostly repeats.", "note": "This is one small glass. Its step scatters from glass to glass by 0.6 to 1.2 V, depending on the layer, so only the mean of many is a prediction. A state's shares are as the DFT code divides it among the atoms, and another division would give other shares.", "zero_of_the_shifts": "The blank only adds HfO₂ to HfO₂, which should shift nothing, yet its vacuum step lies 0.26 ± 0.05 V from that of the stack with no layer, for an unknown cause. So the zero of these shifts is unsure by about that much, and those from the blank were mostly more negative than the measured ones.", "threshold_shift_of_all_cells_V": {"mean": -1.175, "standard_error": 0.09, "cells": 128, "mean_from_the_stack_with_no_layer": -0.911}, "r2SCAN": {"vacuum_step_hafnia_less_silica_eV": -0.274, "slab_gap_eV": 3.305, "highest_filled_state_shares": {"O": 0.84, "Si": 0.01, "Hf": 0.01, "Sr": 0.03, "Te": 0.11}, "lowest_empty_state_shares": {"O": 0.46, "Si": 0.04, "Hf": 0.0, "Sr": 0.03, "Te": 0.46}, "threshold_shift_V": -1.251, "largest_force_left_eV_per_angstrom": 0.577, "dopants": {"Sr": {"effective_coordination_number": 5.25, "oxygen_bond_angstrom": 2.513, "share_of_its_oxygens_on_Si": 0.29, "share_of_its_oxygens_on_Hf": 0.71}, "Te": {"effective_coordination_number": 3.25, "oxygen_bond_angstrom": 1.918, "share_of_its_oxygens_on_Si": 0.29, "share_of_its_oxygens_on_Hf": 0.43}}, "Si_O_Si_bridges": 44, "oxygens_on_one_Si": 8, "O_O_bonds": 0}, "structure_from_the_learned_potentials": {"cell_angstrom": [10.5, 10.5, 29.0], "elements": "O Si Si O O O Si O O O O Si O Si Si O Si Si O O O Si Si O O O O O O O O O Si O O O Si Si O O O Si O O O O Si O Si O Si O O O O Si O O Si Si O O Si Si O O Si O Si O O O Hf O O Hf O O Hf O O O Hf Hf Hf O O Hf O O Hf O O Hf O O O Hf O O O O O O Hf Hf O O O O O O O O O O O Hf Hf O O O O O O Hf Hf O O Hf O O Hf Hf Hf O O O O Hf O Hf Hf Hf O O O O Sr Sr O O Sr Te O O O O Sr Sr Sr Te", "tags": "110111100111101011111011101101111001010000000011000001100111110010010000122122112221122122111222111111122111211212221221112122122211222221111221111111111111111111", "positions_angstrom": [[1.22, 2.25, 9.407], [1.678, 8.254, 9.342], [0.545, 3.571, 8.726], [0.627, 9.812, 12.641], [0.187, 4.686, 9.888], [7.042, 4.055, 9.805], [1.832, 1.924, 13.007], [4.433, 6.752, 5.139], [5.133, 9.379, 5.635], [7.979, 9.649, 10.291], [4.831, 5.465, 9.367], [10.079, 6.11, 10.415], [8.645, 0.037, 12.681], [8.955, 9.348, 6.776], [1.702, 0.42, 15.825], [5.259, 4.156, 5.195], [9.129, 6.897, 13.193], [7.75, 9.412, 11.902], [10.423, 7.642, 13.8], [3.429, 1.163, 9.15], [3.512, 3.486, 15.624], [8.358, 6.497, 8.029], [0.92, 8.92, 13.972], [7.725, 2.622, 11.872], [2.329, 1.213, 11.602], [4.256, 7.725, 7.576], [8.787, 6.522, 9.574], [9.804, 5.912, 12.012], [6.817, 6.023, 7.953], [2.236, 1.14, 14.386], [8.218, 7.934, 12.34], [6.256, 9.632, 12.488], [4.952, 0.64, 9.275], [9.848, 2.943, 7.752], [9.446, 10.3, 7.99], [0.607, 9.801, 15.311], [4.066, 5.213, 5.573], [2.08, 0.953, 10.008], [5.896, 3.523, 7.605], [5.955, 1.586, 5.68], [10.474, 4.151, 5.462], [6.244, 3.152, 6.059], [1.408, 8.662, 7.813], [2.59, 8.597, 5.572], [10.284, 9.016, 5.85], [8.441, 7.936, 7.349], [7.178, 2.527, 10.411], [10.163, 0.48, 10.542], [6.064, 0.06, 6.293], [7.864, 3.404, 5.873], [1.165, 8.214, 6.279], [2.559, 4.74, 5.125], [1.379, 4.453, 7.628], [8.127, 1.649, 9.373], [1.956, 9.738, 9.99], [1.242, 4.994, 6.077], [0.971, 6.608, 6.108], [2.712, 6.954, 9.35], [10.116, 0.474, 12.18], [8.91, 0.262, 9.482], [4.929, 9.716, 10.101], [5.735, 1.75, 10.148], [9.262, 3.897, 6.537], [3.867, 6.323, 8.366], [2.425, 8.425, 13.903], [5.434, 0.229, 7.793], [4.122, 8.143, 5.978], [0.554, 7.454, 10.282], [6.134, 4.733, 8.666], [9.126, 5.378, 7.179], [7.634, 10.082, 6.136], [3.843, 5.244, 7.172], [2.306, 5.705, 19.091], [5.589, 7.605, 22.058], [5.588, 10.328, 21.864], [10.23, 7.256, 17.924], [9.088, 7.604, 22.056], [7.34, 5.119, 23.819], [7.334, 6.288, 16.225], [8.152, 2.982, 16.531], [9.091, 10.328, 21.865], [0.338, 2.678, 23.869], [9.088, 3.826, 23.446], [9.214, 10.464, 19.641], [6.741, 8.877, 17.678], [3.838, 5.119, 23.819], [9.087, 2.354, 22.056], [4.757, 4.415, 17.046], [3.838, 7.927, 23.871], [7.338, 2.677, 23.875], [8.81, 4.97, 19.692], [9.014, 0.987, 17.954], [9.373, 3.211, 19.029], [9.09, 9.075, 23.448], [0.339, 7.927, 23.871], [0.339, 10.37, 23.822], [4.95, 8.889, 18.733], [10.08, 2.799, 17.17], [0.045, 3.746, 15.422], [6.954, 3.887, 19.518], [7.485, 9.199, 19.515], [7.342, 6.342, 20.276], [3.147, 5.672, 17.183], [0.338, 5.12, 23.819], [2.089, 3.825, 23.446], [7.345, 2.272, 18.268], [8.804, 5.678, 17.783], [7.294, 1.18, 20.161], [7.338, 10.368, 23.822], [3.927, 0.895, 20.146], [1.858, 7.462, 18.389], [9.09, 5.079, 21.862], [3.974, 4.233, 19.088], [2.089, 10.328, 21.865], [5.589, 5.079, 21.863], [5.589, 2.354, 22.059], [5.995, 5.875, 17.852], [5.589, 3.826, 23.446], [7.338, 6.49, 22.346], [0.389, 0.967, 20.249], [6.363, 0.342, 17.698], [0.165, 6.05, 19.784], [2.089, 2.353, 22.057], [6.026, 7.818, 16.061], [3.839, 2.678, 23.872], [3.838, 1.239, 22.348], [5.644, 10.421, 19.79], [7.339, 7.927, 23.873], [2.088, 5.079, 21.863], [2.089, 9.075, 23.447], [10.304, 8.983, 18.959], [3.839, 6.499, 20.243], [0.338, 6.489, 22.345], [5.59, 9.075, 23.448], [0.337, 1.239, 22.346], [2.088, 7.605, 22.055], [3.838, 10.369, 23.823], [2.782, 5.648, 14.466], [1.214, 4.136, 17.899], [1.568, 4.945, 15.915], [8.449, 7.979, 16.981], [7.338, 1.239, 22.348], [3.838, 6.49, 22.345], [5.588, 5.394, 19.801], [5.939, 4.904, 15.422], [2.983, 10.248, 16.519], [5.496, 2.663, 17.493], [0.172, 1.863, 12.848], [4.854, 1.125, 15.807], [3.386, 7.832, 16.148], [1.079, 1.45, 16.892], [0.641, 6.639, 16.265], [2.21, 9.418, 19.61], [4.423, 9.418, 11.93], [4.306, 7.616, 11.777], [2.482, 3.398, 13.025], [5.295, 2.476, 13.88], [8.325, 6.078, 14.324], [8.175, 3.411, 14.05], [2.209, 2.36, 19.328], [2.273, 6.487, 12.372], [4.259, 4.049, 13.889]]}, "structure_after_r2SCAN": {"cell_angstrom": [10.5, 10.5, 29.0], "elements": "O Si Si O O O Si O O O O Si O Si Si O Si Si O O O Si Si O O O O O O O O O Si O O O Si Si O O O Si O O O O Si O Si O Si O O O O Si O O Si Si O O Si Si O O Si O Si O O O Hf O O Hf O O Hf O O O Hf Hf Hf O O Hf O O Hf O O Hf O O O Hf O O O O O O Hf Hf O O O O O O O O O O O Hf Hf O O O O O O Hf Hf O O Hf O O Hf Hf Hf O O O O Hf O Hf Hf Hf O O O O Sr Sr O O Sr Te O O O O Sr Sr Sr Te", "tags": "110111100111101011111011101101111001010000000011000001100111110010010000122122112221122122111222111111122111211212221221112122122211222221111221111111111111111111", "positions_angstrom": [[1.222, 2.245, 9.356], [1.701, 8.304, 9.339], [0.545, 3.571, 8.726], [0.753, 9.691, 12.463], [0.259, 4.706, 9.867], [7.045, 4.038, 9.79], [1.826, 2.027, 12.91], [4.433, 6.752, 5.139], [5.133, 9.379, 5.635], [7.949, 9.62, 10.283], [4.817, 5.446, 9.368], [10.158, 6.143, 10.354], [8.733, -0.166, 12.701], [8.955, 9.348, 6.776], [2.277, 0.171, 15.473], [5.259, 4.156, 5.195], [9.193, 6.836, 13.072], [7.759, 9.306, 11.889], [10.224, 7.77, 13.846], [3.468, 1.208, 9.072], [4.011, 3.141, 15.199], [8.358, 6.497, 8.029], [1.063, 8.677, 13.706], [8.049, 2.475, 11.631], [2.397, 1.335, 11.511], [4.256, 7.725, 7.576], [8.816, 6.492, 9.561], [9.997, 5.94, 11.944], [6.817, 6.023, 7.953], [2.428, 1.092, 14.101], [8.148, 7.773, 12.237], [6.275, 9.606, 12.502], [4.968, 0.658, 9.277], [9.848, 2.943, 7.752], [9.446, 10.3, 7.99], [1.165, 9.517, 15.104], [4.066, 5.213, 5.573], [2.136, 1.001, 9.953], [5.896, 3.523, 7.605], [5.955, 1.586, 5.68], [10.474, 4.151, 5.462], [6.244, 3.152, 6.059], [1.408, 8.662, 7.813], [2.59, 8.597, 5.572], [10.284, 9.016, 5.85], [8.441, 7.936, 7.349], [7.244, 2.475, 10.295], [10.115, 0.459, 10.492], [6.064, 0.06, 6.293], [7.864, 3.404, 5.873], [1.165, 8.214, 6.279], [2.559, 4.74, 5.125], [1.379, 4.453, 7.628], [8.029, 1.564, 9.151], [1.999, 9.792, 9.942], [1.242, 4.994, 6.077], [0.971, 6.608, 6.108], [2.736, 6.977, 9.362], [10.17, 0.32, 12.121], [8.866, 0.233, 9.46], [4.92, 9.745, 10.109], [5.751, 1.761, 10.156], [9.262, 3.897, 6.537], [3.867, 6.323, 8.366], [2.405, 7.904, 13.358], [5.434, 0.229, 7.793], [4.122, 8.143, 5.978], [0.547, 7.514, 10.187], [6.134, 4.733, 8.666], [9.126, 5.378, 7.179], [7.634, 10.082, 6.136], [3.843, 5.244, 7.172], [2.772, 5.375, 18.665], [6.072, 7.222, 21.672], [6.07, 9.945, 21.479], [10.714, 6.886, 17.446], [9.571, 7.221, 21.671], [7.823, 4.735, 23.434], [7.753, 5.994, 15.958], [8.674, 2.632, 16.188], [9.574, 9.945, 21.48], [0.821, 2.295, 23.484], [9.571, 3.442, 23.061], [9.693, 10.054, 19.264], [7.182, 8.557, 17.341], [4.32, 4.736, 23.434], [9.569, 1.971, 21.671], [5.141, 3.977, 16.737], [4.32, 7.544, 23.486], [7.821, 2.294, 23.489], [9.305, 4.62, 19.313], [9.539, 0.611, 17.586], [9.891, 2.878, 18.635], [9.573, 8.692, 23.062], [0.822, 7.544, 23.485], [0.822, 9.986, 23.436], [5.389, 8.6, 18.386], [10.643, 2.366, 16.843], [0.554, 3.274, 15.082], [7.462, 3.521, 19.151], [7.934, 8.84, 19.163], [7.802, 5.971, 19.883], [3.585, 5.298, 16.8], [0.82, 4.736, 23.434], [2.572, 3.442, 23.06], [7.861, 1.918, 17.891], [9.256, 5.364, 17.424], [7.799, 0.822, 19.781], [7.821, 9.984, 23.436], [4.388, 0.56, 19.784], [2.323, 7.13, 17.917], [9.573, 4.695, 21.476], [4.428, 3.836, 18.71], [2.572, 9.944, 21.479], [6.072, 4.696, 21.478], [6.072, 1.971, 21.673], [6.43, 5.404, 17.462], [6.072, 3.442, 23.061], [7.821, 6.107, 21.96], [0.87, 0.576, 19.871], [6.905, 0.001, 17.305], [0.684, 5.662, 19.34], [2.572, 1.97, 21.671], [6.433, 7.486, 15.762], [4.321, 2.295, 23.487], [4.321, 0.855, 21.962], [6.111, 10.113, 19.423], [7.822, 7.543, 23.488], [2.57, 4.695, 21.478], [2.572, 8.691, 23.062], [10.757, 8.57, 18.56], [4.316, 6.117, 19.834], [0.82, 6.106, 21.96], [6.072, 8.692, 23.062], [0.82, 0.856, 21.961], [2.571, 7.222, 21.669], [4.321, 9.986, 23.437], [3.587, 5.488, 14.23], [1.728, 3.753, 17.439], [2.128, 4.492, 15.411], [8.883, 7.634, 16.597], [7.82, 0.856, 21.962], [4.321, 6.107, 21.96], [6.074, 4.996, 19.441], [6.242, 4.636, 14.991], [3.684, 9.953, 15.776], [6.015, 2.279, 17.086], [0.174, 1.712, 12.794], [5.634, 0.727, 15.265], [3.764, 7.458, 15.658], [1.741, 1.023, 16.749], [1.113, 6.158, 15.778], [2.664, 9.059, 19.233], [4.461, 9.253, 11.898], [4.626, 7.489, 11.57], [2.19, 3.58, 12.99], [6.039, 2.355, 13.619], [8.534, 5.769, 14.072], [8.71, 3.158, 13.779], [2.659, 2.033, 19.032], [2.761, 5.91, 12.04], [5.004, 3.921, 13.659]]}, "run_times": ["melt and quench of 2 cells with the learned potential PET-MAD, 64 runs (162 atoms): 2,706 to 5,179 s each on 4 vCPUs (AMD EPYC, Intel Xeon).", "r²SCAN relaxation, 128 runs (162 atoms): 121 to 1,333 s each on 16 vCPUs (AMD EPYC, Intel Xeon).", "HSE06 single point, 4 runs (162 atoms): 609 to 1,243 s each on 16 vCPUs (AMD EPYC, Intel Xeon)."]}